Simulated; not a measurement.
{"formula": "SnTe2Se6", "space_group": "C2/m", "property": "lattice thermal conductivity", "of": {"temperature_K": 600}, "method": {"name": "the phonons' Boltzmann equation with three-phonon, four-phonon and isotope scattering, and wave-like tunnelling between branches, on forces from r²SCAN+rVV10", "program": "The DFT code, phono3py 4.13 and FourPhonon 1.3, with our own scripts for the force constants", "known_error": "In our tests near 300 K, some in PBEsol, crystals that were too anharmonic for this method or had imaginary modes came out at 0.3 to 4 times the measured value."}, "notes": ["The crystal is taken as perfectly ordered, and any mixing of its elements on one kind of site, as in a solid solution, would usually lower the conductivity, and greatly if their masses differ widely.", "An element's sites are numbered in the order in which the structure lists them.", "Wavevectors q are in the reciprocal axes of the conventional cell.", "The values leave out spin–orbit coupling."], "caution": "Some of these results are doubtful; see the notes after them.", "values": {"conductivity_W_per_m_K": null}, "structure": {"cell": {"a": 16.757, "b": 3.902, "c": 7.707, "beta": 102.26}, "sites": [["Sn", "2a", 0, 0, 0], ["Te", "4i", 0.3341, 0, 0.6674], ["Se", "4i", 0.1657, 0, 0.0696], ["Se", "4i", 0.1604, 0, 0.5912], ["Se", "4i", 0.504, 0, 0.7532]], "relaxed_in": "r²SCAN+rVV10", "starting_structure": "a calculated one from the Alexandria database"}, "ground_state": {"method": "r²SCAN+rVV10", "program": "dft", "energy_above_hull_meV_per_atom": 14, "magnetic_order": "none"}, "notes_on_the_results": {"notes": ["The conductivity isn't settled, since at 600 K the calculated widths of its phonons are on average 11.1% of their frequencies, and we trust this perturbation theory only up to 8%. The fitted force constants give no imaginary phonon.", "The solution itself came to 1.45 W/(m K), as a mean over directions. That and the figures below may be far off, and count as no values. In our tests, crystals that were too anharmonic mostly came out at 0.4 to 0.9 times their measured conductivities, but CuI at 4 times. The force constants were fitted to the forces in 158 randomly displaced supercells, with Born charges found by perturbation theory with r²SCAN.", "By direction, the solution came to 1.11 W/(m K) along a, 1.95 along b and 0.99 along c, and its principal values are 0.52, 1.87 and 1.95. The lowest lies 36° from c. Across weak bonds the value is the least sure: in three layered crystals, other random supercells moved it by 11 to 24%, and the ratio of the best direction to the worst by up to 37%.", "The heat capacity is 1.50 MJ/(m³ K). In displacements as large as classical thermal motion's, the cubic forces are 24% of the harmonic ones. The strongest bonds set that figure, which says little of a loosely held atom. Over all the modes, most of which carry little heat, the phonons' widths are on average 11.1% of their frequencies. Four-phonon collisions make 14% of the scattering of those that carry the heat.", "Half of the heat is carried by phonons below 31 cm⁻¹, and nine tenths below 82, in a spectrum that reaches 240. Half is carried by free paths of over 16 nm, in modes that hold 1.3% of the heat capacity. Half is carried by phonons that are faster than 1.9 km/s, and half by those that live longer than 8.5 ps. These medians follow whichever modes still carry the heat, so more scattering can raise them. Those figures are of the mean over directions. In the worst one, half of the heat is carried by modes that hold 0.18% of the heat capacity, and the carriers' velocities have a median component that way of 1.2 km/s, and their lifetimes a median of 18 ps. In the best, those are 1.1%, 1.7 km/s and 5.7 ps.", "By frequency, in steps of 20 cm⁻¹ from zero, the shares of the heat are 24, 39, 19, 7, 3, 2 and 1%, with 4% above 140. By branch, counted from the lowest at each wavevector, the first 6 carry 20, 27, 24, 7, 3 and 5%, and the other 21 together 13%.", "These are the 8 modes with the largest shares of the heat on this mesh of 918 wavevectors, each with its number of equivalent wavevectors, its frequency, speed and lifetime, and their joint share: branch 3 at q = (0, 0, 1/9), ×2, 15 cm⁻¹, 3.5 km/s, 35 ps, 2.2%; branch 3 at q = (0, 1/17, 1/9), ×4, 24 cm⁻¹, 3.6 km/s, 16 ps, 1.9%; branch 3 at q = (1/3, 1/17, −1/9), ×4, 24 cm⁻¹, 3.2 km/s, 17 ps, 1.8%; branch 3 at q = (1/3, 0, 0), ×2, 21 cm⁻¹, 3.5 km/s, 20 ps, 1.8%; branch 3 at q = (1/3, 1/17, 0), ×4, 29 cm⁻¹, 3.6 km/s, 11 ps, 1.6%; branch 2 at q = (0, 1/17, 0), ×2, 11 cm⁻¹, 2.2 km/s, 64 ps, 1.6%; branch 1 at q = (0, 0, 1/9), ×2, 8 cm⁻¹, 2.0 km/s, 79 ps, 1.5%; branch 3 at q = (0, 1/17, 0), ×2, 20 cm⁻¹, 3.9 km/s, 19 ps, 1.5%. The modes nearest Γ also stand for the longer waves that the mesh misses, so their shares, and those of the lowest frequencies, depend on the mesh.", "It would be 15% higher without four-phonon scattering, the same with one isotope of each element, and 2% lower by relaxation times, which treat every collision as resisting the flow. Tunnelling between modes gives 20% of it, or 0.28 W/(m K), which is left out of the shares of the heat above. Our own correction for the longest sound waves, which phono3py's mesh samples poorly, gives 9% of the conductivity. In grains of 100 nm, whose walls scatter every phonon, it is 1.19 W/(m K), or 82% as much. That includes 0.28 W/(m K) of tunnelling, which was calculated again with the walls' scattering added to the modes' widths. Of the heat in those grains, tunnelling aside, half is carried below 36 cm⁻¹ and nine tenths below 94, and the lowest three branches carry 65%. With tunnelling, the conductivity within such a grain is 0.88 W/(m K) along a, 1.67 along b and 0.79 along c. Tunnelling isn't calculated again for the mean values without four-phonon scattering and with one isotope of each element, but is held at 0.28 W/(m K).", "By the fitted force constants, the lowest optical mode at Γ is 46 cm⁻¹, with 60% of its kinetic energy on Se (31% on Se2 and 21% on Se1) and 40% on Te; and the lowest mode of the waves that double the cell, at q = (1, 0, 1/2), is 21 cm⁻¹, moving the atoms mostly along b, with 48% of its kinetic energy on Se (18% on Se3 and 16% on Se2), 38% on Te and 15% on Sn. Under 40 cm⁻¹ the fit can be off by tens of cm⁻¹, and can hide a weak instability. A mode can be low because its atoms are heavy, so these shares needn't show which atom is held most loosely.", "At 600 K its phonons are strongly damped. Heat then also shifts their frequencies, which is left out, and can change the value by a third or more.", "A separate calculation of its harmonic spectrum, by frozen waves, found no imaginary mode at its own wavevectors.", "The remaining notes are on the crystal's structure and ground state.", "In r²SCAN+rVV10, a gap as narrow as this crystal's is often half the real one, or less."]}, "run_times": {"this_property": ["Drawing of randomly displaced supercells: 1 s on 4 vCPUs (AMD EPYC).", "r²SCAN+rVV10 single point, 162 runs: from 13 s (27 atoms, 3×3×3 k-mesh) to 70 s (45 atoms, 40 k-points) on 16 vCPUs (AMD EPYC), summing to 77 min.", "r²SCAN DFPT permittivity and Born charges with their ground state (9 atoms, 160 k-points, further k-points of its own for the field's response): 77 s on 16 vCPUs (AMD EPYC).", "phono3py and FourPhonon, phonon Boltzmann transport with three-phonon scattering and randomly sampled four-phonon processes, after a fit of force constants to given forces (9 atoms, 918 three-phonon q-points): 4.1 min on 16 vCPUs (AMD EPYC).", "Together these used 22 vCPU-hours."]}}